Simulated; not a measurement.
{"property": "migration barrier of a dopant or an impurity", "host": "Cu2O", "host_structure": "cuprite", "guest": "Be", "defect": "interstitial Be", "charge": 2, "unpaired_electrons": 0, "choice_of_charge": "Only this charge was tried. It needn't be the stable one at a given Fermi level.", "definition": "The highest point of the lowest path that was found on which the guest can travel without end in at least one direction, counted from the defect's lowest form (a form is a relaxed local minimum), at a fixed charge and spin. As for diffusion in equilibrium, the path needn't pass through that form, though a guest that starts there has to get out of it first. The guest may take a host atom's site while that atom stays beside it (within 3.3 Å for the lowest form, unless the path has a lower one, and about 4.7 Å on the way, or 0.3 Å more in the larger cell). It leaves out the energy to form the defect, and any trapping at others.", "method": "Plane-wave PAW DFT in our DFT code, on the host's r²SCAN lattice, with the supercell fixed and all atoms free. Forms were relaxed from many starts and joined by climbing-image elastic bands, in r²SCAN at 420 eV, in 96 sites with one mean-value k-point. The search then went on from its low forms and hops in 192 sites with one mean-value k-point. In all it took 119 relaxations and 93 bands in r²SCAN. r²SCAN's barrier is from single points on the deciding structures, at 520 eV with 2×2×2 k-points. HSE06's adds to each of those the change from r²SCAN to HSE06 in the 96-site cell, where both relaxed the forms and the bands. HSE06 had no search of its own. The barrier has no spin polarisation. Single points at 420 eV, with the searches' k-points, then tested the lowest form and the highest saddle against r²SCAN's triplet and, if that lay under 2.5 eV above, against a start with opposite spins. Warnings about magnetism can come from those. A charged cell has a uniform background, and no correction, which would nearly cancel in a barrier. There is no zero-point, thermal, spin–orbit or added dispersion term.", "known_errors": "Against measured barriers of interstitials, r²SCAN missed 13 in covalent semiconductors, mostly silicon, by 0.11 eV on average (at worst 0.75 too low); 5 of H, Li and He in TiO₂, SnO₂ and In₂O₃ by 0.42 eV on average (at worst 1.15 too low); and 10 loosely measured ones, most in nitrides, by 0.43 eV on average (at worst 1.15 too low). HSE06 did about as well. None was of a halogen or in HfO₂, ZrO₂ or Al₂O₃, and a measured barrier can include trapping or be along a harder direction. The search can miss a lower form or path. A second one, with other random starts and twice the effort, moved 3 of 97 barriers by over 0.1 eV. VASP, on the same structures, came within 0.02 eV of 18 r²SCAN barriers of closed-shell defects in hosts with a gap, on average, and 0.11 at worst.", "doubts": ["Some of these results are doubtful; see the notes after them."], "migration_barrier_eV": {"r2SCAN": 0.32, "HSE06": 0.39}, "r2SCAN_barrier_is_for_travel": "in all three dimensions", "directions": {"about": "These are r²SCAN's as relaxed, and those by extent count from form A. Directions and planes are in the conventional cell, and stand for their equivalents, which together may span more dimensions than one path does. All but the lowest had a lighter search, and so are upper bounds.", "r2SCAN_barriers_by_extent_of_travel_eV": {"in all three dimensions": 0.32}}, "path": {"about": "Structures and energies here are r²SCAN's as relaxed, before the final single points, and energies count from form A. A letter stands for all of a form's copies by symmetry, and a hop may be taken either way. Up to five of the lowest forms are listed, with those on the path. Other atoms than those named may lie well off their sites.", "forms": {"A": {"r2SCAN_energy_eV": 0.0, "is": "Be between the sites, with a displaced Cu atom 2.6 Å from it. Nearest to the guest are 3 O at 1.53 to 1.61 Å."}, "B": {"r2SCAN_energy_eV": 0.01, "is": "Be between the sites, with a displaced Cu atom 4.3 Å from it. Nearest to the guest are 3 O at 1.54 to 1.66 Å."}, "C": {"r2SCAN_energy_eV": 0.16, "is": "Be between the sites, with a displaced Cu atom 2.8 Å from it. Nearest to the guest are 3 O at 1.56 to 1.61 Å."}, "D": {"r2SCAN_energy_eV": 0.24, "is": "Be between the sites. Nearest to the guest are 4 O at 1.69 to 1.70 Å."}, "E": {"r2SCAN_energy_eV": 0.31, "is": "Be between the sites, with a displaced Cu atom 2.6 Å from it. Nearest to the guest are 3 O at 1.56 to 1.63 Å."}, "F": {"r2SCAN_energy_eV": 0.33, "is": "Be 0.5 Å from a site of Cu, with a displaced Cu atom 3.1 Å from it. Nearest to the guest are 2 O at 1.50 to 1.51 Å."}}, "hops": [{"hop": 1, "between": ["A", "B"], "largest_moves": "Cu by 1.9 Å and Cu by 1.3 Å", "r2SCAN_energies_along_it_eV": [0.0, 0.04, 0.15, 0.25, 0.32, 0.29, 0.31, 0.27, 0.12, 0.0]}, {"hop": 2, "between": ["D", "A"], "largest_moves": "O by 1.0 Å, Cu by 0.9 Å, Cu by 0.8 Å and Be by 0.6 Å", "r2SCAN_energies_along_it_eV": [0.24, 0.32, 0.29, 0.31, 0.22, 0.07, 0.02], "is_the_highest": true}], "a_sequence_of_hops_that_repeats": [1, 1, 2, 2, 1, 1, 2, 2], "at_the_highest_saddle": "Nearest to the guest are 4 O at 1.63 to 1.72 Å."}, "r2SCAN_as_relaxed_by_sites_in_the_supercell_eV": {"96": 0.21, "192": 0.32}, "structures": {"about": "The cells are the host's r²SCAN ones. The atoms are those within 4.5 Å of the guest, in Å from it, as r²SCAN relaxed them. The saddle needn't lie beside the lowest form.", "space_group": "Pn-3m (224)", "conventional_cell_ang": [[4.246, 0.0, 0.0], [0.0, 4.246, 0.0], [0.0, 0.0, 4.246]], "supercell_ang": [[8.491, 8.491, 8.491], [-8.491, 8.491, -8.491], [-8.491, 8.491, 8.491]], "lowest_form": ["Be 0.00 0.00 0.00", "O -1.28 0.41 0.72", "O -0.02 -1.00 -1.21", "O 1.43 0.62 0.42", "Cu 1.24 -0.41 2.10", "Cu 1.12 2.26 -0.65", "Cu 0.98 -2.39 -0.42", "Cu -2.50 0.35 -0.75", "Cu 0.94 -0.15 -2.58", "Cu 2.89 -0.21 -0.47", "Cu -1.72 2.20 1.41", "Cu -2.76 -0.29 1.67", "Cu -1.14 -2.46 1.80", "O -0.10 -1.45 2.93", "Cu -1.14 -2.03 -2.31", "O -0.36 3.04 -1.57", "Cu 2.61 1.73 1.47", "Cu -1.43 1.94 -2.58", "O -0.23 2.80 2.57", "O -2.24 -3.27 0.56", "Cu -3.32 -2.23 -0.54", "O 2.04 -3.46 0.65", "Cu -1.16 -0.30 3.90", "Cu 0.86 1.80 3.68", "Cu 3.07 -2.33 1.68", "Cu -3.48 2.46 -0.21", "O 1.92 0.91 -3.73", "Cu 0.83 3.92 1.56", "Cu -1.41 4.05 -0.44", "Cu 2.94 1.96 -2.60", "Cu -3.48 -0.20 -2.80"], "highest_saddle": ["Be 0.00 0.00 0.00", "O -0.07 -0.85 1.39", "O 1.47 0.82 0.03", "O 0.00 -0.90 -1.45", "O -1.47 0.89 -0.02", "Cu -1.86 -0.06 -1.76", "Cu 1.63 -0.27 2.06", "Cu 1.07 2.26 -1.13", "Cu 1.13 -2.35 -0.98", "Cu -1.09 2.31 1.18", "Cu -1.07 -2.45 1.23", "Cu 2.87 -0.07 -0.88", "Cu 0.93 -0.04 -2.86", "Cu -2.88 0.00 0.92", "Cu -0.92 -0.09 2.89", "Cu 2.73 1.84 1.04", "Cu -0.89 -2.08 -2.74", "Cu -2.79 2.04 -0.90", "O -0.10 3.20 -2.23", "O 0.10 3.18 2.32", "O -2.22 -3.26 -0.04", "Cu 0.71 -2.32 3.14", "O 2.21 -3.29 0.20", "Cu -1.15 2.04 -3.24", "Cu -3.26 -2.15 -1.12", "Cu 1.16 2.02 3.33", "Cu 3.24 -2.16 1.25", "Cu -1.07 4.21 -1.02", "Cu 1.07 4.19 1.11"]}, "notes_on_the_results": {"doubts": ["In r²SCAN a form with the displaced host atom further from the guest, or the host further rearranged, lies up to 0.1 eV below the lowest compact form. It isn't the zero here, so the barrier may be too low by that much, or the defect may break up before it travels.", "The lowest form's or the saddle's largest moves, in the smaller cell and then in HSE06, add up to over 0.8 Å, so HSE06's value is less sure."]}, "warnings_in_any_run_including_those_set_aside": {"cutoff_below_recommended": "The cutoff of 420 eV is below the recommended 500 eV.", "neb_end_point": "The last end point has a residual force of 0.226 eV/Å, so the barrier from this end point is underestimated.", "lost_moment": "An atom or the cell lost its initial magnetic moment.", "barrier_in_doubt": "The path is highest at an end point, so it has no barrier, to the accuracy of force_tolerance.", "no_starting_moments": "The calculation may have missed a lower-energy magnetic state."}, "run_times": ["a first look at one charge, with several r²SCAN relaxations side by side, in our DFT code (97 atoms): 335 s on 16 vCPUs (AMD EPYC).", "a stretch of the search, which is many r²SCAN relaxations and elastic bands, in our DFT code, 8 runs (97 to 193 atoms): 492 to 6,351 s each on 16 vCPUs (AMD EPYC).", "r²SCAN single point, in our DFT code, 2 runs (97 atoms): 36 s each on 16 vCPUs (AMD EPYC).", "r²SCAN single point, at the higher cutoff and on the finer mesh, in our DFT code, 6 runs (193 atoms): 234 to 415 s each on 16 vCPUs (AMD EPYC).", "relaxations in r²SCAN and then in HSE06, in our DFT code, 2 runs (97 atoms): 197 to 235 s each on 16 vCPUs (AMD EPYC).", "elastic bands in r²SCAN and then in HSE06, with their ends' relaxations, in our DFT code, 4 runs (97 atoms): 1,438 to 2,091 s each on 16 vCPUs (AMD EPYC).", "HSE06 single point, in our DFT code (97 atoms): 124 s on 16 vCPUs (AMD EPYC).", "r²SCAN single points that test a closed shell against spin-polarised states, in our DFT code (193 atoms): 721 s on 16 vCPUs (AMD EPYC).", "r²SCAN and HSE06 single points that test a closed shell against spin-polarised states, in our DFT code, 2 runs (97 atoms): 757 to 1,013 s each on 16 vCPUs (AMD EPYC)."]}